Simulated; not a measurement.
{"formula": "SrHf(BO3)2", "space_group": "R-3", "property": "relaxed structure and formation energy", "method": {"name": "r²SCAN", "program": "dft", "known_error": "On oxides and halides in our tests, it missed measured formation enthalpies by 0.07 eV per atom and volumes by 1% on average. Its competing phases and elements may have used any of our builds. Put on one zero, their energies agreed within 0.13 meV per atom in nine of ten, but about one magnetic run in fifty ended in another state."}, "notes": ["A learned potential took the relaxation's first steps, and DFT finished it. No distortion of lower symmetry was looked for, except any that an order of spins or orbitals brings, so the crystal may be unstable against one.", "The values with spin–orbit coupling rest on a further run, with no atom moved. All the others leave it out.", "The hull is built from a list of measured and predicted phases of these elements, in the same method. Most of those were relaxed by a learned potential and then loosely by DFT, which in a few left the potential's cell as it was.", "In our tests the cohesive energies of 22 transition metals missed by 0.4 eV per atom on average, and a compound carries its elements' errors in proportion.", "Our list of phases has no other structure of this formula, so none was compared.", "The gap in r²SCAN is typically 20 to 30% too narrow, by our tests."], "structure": {"cell": {"a": 5.033, "c": 16.597}, "sites": [["Sr", "3a", 0, 0, 0], ["Hf", "3b", 0, 0, 0.5], ["B", "6c", 0, 0, 0.2395], ["O", "18f", 0.0361, 0.4272, 0.9075]], "relaxed_in": "r²SCAN", "before_relaxation": {"source": "a calculated one, made by putting other elements into a structure from the Materials Project or the Crystallography Open Database and relaxing it with the learned potential PET-OMat", "space_group": "R-3", "cell": {"a": 5.067, "c": 16.753}, "sites": [["Sr", "3a", 0, 0, 0], ["Hf", "3b", 0, 0, 0.5], ["B", "6c", 0, 0, 0.2388], ["O", "18f", 0.0356, 0.4274, 0.9069]]}}, "values": {"formation_energy_eV_per_atom": -3.201, "energy_above_hull_meV_per_atom": 0, "cohesive_energy_eV_per_atom": 6.96, "band_gap_eV": 5.87, "gap_is_direct": false, "least_direct_gap_eV": 5.93, "density_g_per_cm3": 5.25, "volume_Å3_per_atom": 12.14, "magnetic_order": "none", "formation_energy_with_spin_orbit_eV_per_atom": -3.2, "band_gap_with_spin_orbit_eV": 5.84, "least_direct_gap_with_spin_orbit_eV": 5.9, "dimensions_of_bonding": 3, "is_polar": false, "nearest_neighbours_Å": {"B–O": 1.37, "Hf–O": 2.08, "Sr–O": 2.57}, "neighbours": {"Sr": "6 O at 2.57 Å [SrO₆ octahedron; 6 more O at 3.35 Å]", "Hf": "6 O at 2.08 Å [HfO₆ octahedron]", "B": "3 O at 1.37 Å", "O": "1 B at 1.37 Å, 1 Hf at 2.08 Å (B–O–Hf 130°) and 1 Sr at 2.57 Å"}, "lowest_mixture_of_other_formulas": [{"formula": "SrB2O4", "space_group": "P2_1/c", "share_of_atoms": 0.7, "formation_energy_eV_per_atom": -2.923, "structure_is_by_analogy": true}, {"formula": "HfO2", "space_group": "P2_1/c", "share_of_atoms": 0.3, "formation_energy_eV_per_atom": -3.802, "structure_is_from": "the Materials Project"}], "energy_above_that_mixture_meV_per_atom": -14}, "notes_on_the_results": {"notes": ["Through its 6 O, Sr shares corners with 6 Hf and 6 B. Through its 6 O, Hf shares corners with 6 Sr and 6 B. Through its 3 O, B shares corners with 3 Sr and 3 Hf.", "The formation energy is relative to fcc Sr (ferromagnetic in r²SCAN, unlike the real metal; the moments lower that metal by about 8 meV per Sr atom), hcp Hf, α-rhombohedral B and O₂ molecules.", "The SrB₂O₄ in the mixture lies 7 meV per atom below a measured form, which is in space group Pbcn (COD 2004652).", "The relaxed crystal is itself among the listed phases, one from OQMD.", "No moments survive from a start with parallel spins.", "The band gap is indirect, from the zone-boundary point k = (0, 0.5, 1) to the zone-boundary point k = (0, 0, 1.5). The least direct gap lies at the zone-boundary point k = (0, 0.5, 1). Here k is in the reciprocal axes of the conventional cell."]}, "run_times": {"relaxation_and_ground_state": ["The learned potential PET-MAD, first guess at the structure, which DFT may not use (10 atoms): 14 s on 4 vCPUs (Intel Xeon).", "r²SCAN single point, 3 runs (10 atoms): from 6 s (4×4×4 k-mesh) to 9 s (320 k-points) on 4 vCPUs (AMD EPYC), summing to 22 s.", "r²SCAN relaxation (10 atoms, 81 k-points, 6 steps): 7 s on 4 vCPUs (AMD EPYC).", "r²SCAN single point with band energies, 3 runs (10 atoms, 81 k-points): from 6 s (bands at 17 k-points) to 12 s (bands at 91 k-points) on 4 vCPUs (AMD EPYC), summing to 24 s.", "r²SCAN+SOC single point with band energies (10 atoms, 4×4×4 k-mesh, bands at 8 k-points): 11 s on 4 vCPUs (AMD EPYC).", "Together these used 5.2 vCPU-minutes."]}}